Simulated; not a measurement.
{"property": "capture of carriers at a defect's level", "host": "wurtzite GaN", "formula": "GaN", "space_group": "P6_3mc", "defect": "B on a site of Ga next to B on a site of Ga", "symbol": "B_Ga–B_Ga", "level": "(+1/0)", "series": ["Capture at the levels of B_Ga–B_Ga in wurtzite GaN", "Capture at the (+1/0) level of B_Ga in wurtzite GaN, alone and with a neighbouring defect"], "method": "Every value is calculated by DFT, and not measured, in our plane-wave PAW DFT code. Each is under its method's name: the screened hybrid HSE06; DD-r²SCAN, which is r²SCAN with a share of 1/ε∞ = 0.184 of unscreened exact exchange; the middle-range hybrid HISS; or plain r²SCAN, whose gap is too narrow. The cell has 156 sites, on r²SCAN's lattice, with one mean-value k-point and smooth cutoffs centred on 480 eV (HSE06 and HISS) and 510 eV (DD-r²SCAN and r²SCAN). Each charge's start came from a search of many sites, shapes and spins in r²SCAN and HSE06, on an earlier build. HSE06 relaxed those starts. To find two states that a downhill path joins, one charge's structure is then given the other charge and relaxed. Each method relaxed both states at those spins, and followed each along the line through the minima, with closed shells kept unpolarised. Lower electronic states were searched for at both minima's structures, and not at the other points. The points take a looser SCF tolerance than the default, which moved a test's energy by under 0.2 meV. Where the carrier leaves its orbital on the defect, the difference of the two curves is extended as a straight line. Levels have Kumagai and Oba's correction (Phys. Rev. B 89, 195205), and count from that method's own band edges. The ions beyond the cell are added, as a second vibration that a point charge displaces, to the relaxation energies, Huang–Rhys factors, light, barriers and cross-sections. Cross-sections follow Alkauskas, Yan and Van de Walle (Phys. Rev. B 90, 075202), on each method's anharmonic curves. All take HSE06's electron–phonon coupling with the bands within 26 meV of the edge, uncorrected for the cell's charge, and a point charge's Sommerfeld factor at HSE06's harmonic mean mass. That analysis is by our own code. There is no spin–orbit coupling, dispersion term, vibrational entropy or narrowing of the gap by vibrations.", "lab_check": {"result": "This kind missed most of the marks that were set before it was compared with measurements. Only its levels passed. The figures are HSE06's, mostly for Si, Ge and GaN, and no gate oxide or silicon nitride was checked.", "levels": "Passed in HSE06 and DD-r²SCAN, and missed in the other two. 55 of 57 were found, and missed by 0.13 eV on average (10% of the gap), and by up to 0.67. DD-r²SCAN's missed by 0.13, HISS's by 0.18 and r²SCAN's by 0.28. Differences within a host missed by 0.14 eV, which is 90% of their mean size, though those over 0.2 eV had the right sign in 93% of pairs. The only three in oxides (Ga₂O₃ and ZnO) were all about 0.4 eV too shallow (34 to 71% of their depth). HSE06's gaps of GaN and AlN are 8% too narrow, and the other hybrids' 5 to 16% too wide. Oxides' gaps may be further off.", "relaxation_energies": "Missed. 20 were too large by 0.17 eV on average (53% of the measured mean), as an offset and not a factor, and the other hybrids' were larger still. In GaN about 0.07 eV of that comes from how the measured ones are defined. Changes within a host were good to 28%, and those over 0.1 eV had the right sign in 96% of pairs. Ten phonon energies were 37% too low, largely as they leave out the ions beyond the cell.", "light": "Missed. All 16 energies were too low, by 0.45 eV on average (17%; DD-r²SCAN's missed by 12% and HISS's by 11%) and by up to 1.3 in ZnO, though changes over 0.2 eV within a host all had the right sign. Ten widths in GaN were within 11% on average, but their order was unreliable.", "cross_sections": "Missed badly. 30 of 44 got a value. The 16 that release under three times their relaxation energy were off by a median factor of 10, and by up to 10⁵. The other 14 were off by a median factor of about 6,000, and by up to 10¹⁰ or more, nearly all too low, as were all 7 at attractive centres.", "barriers": "Missed. The cross-sections' own had a value for only 11, which missed by 0.02 eV on average, or as much as their size. Of the 16 classical barriers on the curves, 8 were under 0.1 eV, and the rest were 0.12 to 2.3 eV. So a high barrier or a small cross-section here doesn't show that the real capture is slow."}, "known_error": "A random sample, of 69 levels of 25 defects, was repeated in HSE06 in a cell about twice as large, at one k-point. In gaps over 2 eV the levels moved by 0.3% of the gap on average, the relaxation energies by 1.5% of their mean and the barriers by 5% of theirs. In narrower gaps those were 1.3%, 7% and 27%, the last mostly in a few cases. Cross-sections typically moved under twofold, but at worst by over 10⁵ (in Ge). By the later, fuller set of those repeats, about one in nine distances between the minima, and one in seven Huang–Rhys factors, moved by 10% or more. Searching 26 crossings in all coordinates changed their barriers by about 20% of their mean, and lowered 5 by over 0.1 eV. In a small cell, VASP's HSE06 repeated 172 sums of the two relaxation energies to 0.3% of their mean in the wider gaps, and to 0.5% in the narrower. In one more it ended in another electronic state, and was 55% higher. A barrier that rests on an extended curve is rough. Searching 61 defects again, with three times the random moves, found a lower state at 7 of their 183 stable charges (4%).", "definitions": "Q is the mass-weighted distance along the straight line from the higher charge's minimum (x = 0) to the lower's (x = 1). A charge's relaxation energy is its energy at the other's structure above its own minimum. Its phonon energy is from the cell's curvature along Q about that minimum, and its Huang–Rhys factor counts the phonons in its relaxation. A barrier on the curves is the least classical energy at which the two states meet, with the carrier at its band's edge. Tunnelling or a crossing off the line can make a real activation energy far lower, and a repulsive centre's field adds to it. Marcus's is (released − λ)²/4λ, for the mean relaxation energy λ, where the two are within twofold. A capture is inverted if it releases more than the final charge's relaxation energy. Light's energies are vertical ones, between the level and that band's edge. They're given where they lie in the gap and both charges keep the carrier on the defect, and don't show that it glows. A width is at half height, for a Gaussian. It takes one vibration along the line for all those in the cell, and so is narrower than they would give wherever soft and stiff ones both take part. A cross-section is for direct capture by many phonons alone, into one final structure, and is the coefficient over √(3kT/m), with the density-of-states mass. It leaves out capture through excited or hydrogen-like states, other vibrations, Auger capture and light, so a real one can be far larger. The carrier is taken to be in its band, though many oxides trap holes by themselves. A host's atom between the sites, with an empty site beside it, has sometimes just swung aside by about 1 Å, with its bonds whole. A small v is a vacancy.", "notes_with_values_in_HSE06_unless_they_name_another_method": ["Some of these results are doubtful; see the notes after them."], "band_gap_eV": {"HSE06": 3.21, "DD-r²SCAN": 3.69, "HISS": 4.06, "r²SCAN": 2.36}, "level_above_valence_band_eV": {"HSE06": 0.96, "DD-r²SCAN": 1.27, "HISS": 1.43, "r²SCAN": 0.44}, "distance_between_the_minima_u½Å": {"HSE06": 1.83, "DD-r²SCAN": 1.76, "HISS": 1.77, "r²SCAN": 1.75}, "longest_move_of_an_atom_Å": {"HSE06": 0.22, "DD-r²SCAN": 0.2, "HISS": 0.18, "r²SCAN": 0.23}, "part_of_each_relaxation_energy_from_ions_beyond_the_cell_eV": 0.14, "states": [{"charge": 1, "net_spin_μB": 1, "structure_in_HSE06": "One B lies 0.54 Å from a 4-fold site of Ga, with 3 N at 1.52 to 1.53 Å. One B lies on a 4-fold site of Ga, with 4 N at 1.60 to 1.66 Å. Those two atoms are 3.73 Å apart.", "relaxation_is_a_rough_one_from_an_extended_curve_in": "r²SCAN", "relaxation_energy_eV": {"HSE06": 0.82, "DD-r²SCAN": 0.83, "HISS": 0.88, "r²SCAN": 0.69}, "phonon_energy_meV": {"HSE06": 42, "DD-r²SCAN": 44, "HISS": 44, "r²SCAN": 42}, "Huang_Rhys_factor": {"HSE06": 18.0, "DD-r²SCAN": 17.0, "HISS": 18.0, "r²SCAN": 15.0}}, {"charge": 0, "net_spin_μB": 0, "structure_in_HSE06": "One B lies 0.41 Å from a 4-fold site of Ga, with 3 N at 1.54 to 1.55 Å. One B lies on a 4-fold site of Ga, with 4 N at 1.56 to 1.70 Å. Those two atoms are 3.52 Å apart.", "relaxation_energy_eV": {"HSE06": 0.8, "DD-r²SCAN": 0.81, "HISS": 0.86, "r²SCAN": 0.73}, "phonon_energy_meV": {"HSE06": 41, "DD-r²SCAN": 43, "HISS": 44, "r²SCAN": 40}, "Huang_Rhys_factor": {"HSE06": 18.0, "DD-r²SCAN": 17.0, "HISS": 18.0, "r²SCAN": 16.0}}], "electron_capture": {"reaction": "B_Ga–B_Ga(+1) + e⁻ → B_Ga–B_Ga(0)", "centre": "attractive", "energy_released_eV": {"HSE06": 2.25, "DD-r²SCAN": 2.42, "HISS": 2.63, "r²SCAN": 1.93}, "Marcus's_barrier_eV": {"HSE06": 0.64, "DD-r²SCAN": 0.78, "HISS": 0.88, "r²SCAN": 0.53}, "emitted_light_eV": {"HSE06": 1.45, "DD-r²SCAN": 1.61, "HISS": 1.76, "r²SCAN": 1.2}, "its_width_at_0_K_eV": {"HSE06": 0.46, "DD-r²SCAN": 0.47, "HISS": 0.49, "r²SCAN": 0.44}, "absorbed_light_that_frees_the_carrier_eV": {"HSE06": 3.07, "DD-r²SCAN": 3.25, "HISS": 3.51}, "doubts_on_the_cross_section": "An attractive centre often captures much faster through its hydrogen-like states.", "direct_multiphonon_cross_section_at_300_K_cm²": {"HSE06": 6.3e-22, "DD-r²SCAN": 5.7e-23, "HISS": 7.9e-24, "r²SCAN": 2.5e-20}, "its_range_among_the_hybrids_in_decades": 1.9, "in_HSE06": {"coupling_eV_per_u½Å": 0.0079, "coupling_taken_at": "B_Ga–B_Ga(0)", "Sommerfeld_factor_at_300_K": 7.4, "coefficient_at_300_K_cm³_per_s": 1.6e-14, "cross_section_cm²": {"150 K": 2e-22, "450 K": 3.4e-21}, "its_activation_energy_near_300_K_eV": 0.09}}, "hole_capture": {"reaction": "B_Ga–B_Ga(0) + h⁺ → B_Ga–B_Ga(+1)", "centre": "neutral", "energy_released_eV": {"HSE06": 0.96, "DD-r²SCAN": 1.27, "HISS": 1.43, "r²SCAN": 0.44}, "barrier_rests_on_an_extended_curve_in": "HSE06, DD-r²SCAN and r²SCAN", "barrier_on_the_curves_eV": {"HSE06": 0.01, "DD-r²SCAN": 0.06, "HISS": 0.09, "r²SCAN": 0.03}, "Marcus's_barrier_eV": {"HSE06": 0.01, "DD-r²SCAN": 0.06, "HISS": 0.09, "r²SCAN": 0.03}, "emitted_light_eV": {"HSE06": 0.14, "DD-r²SCAN": 0.44, "HISS": 0.55}, "absorbed_light_that_frees_the_carrier_eV": {"HSE06": 1.76, "DD-r²SCAN": 2.08, "HISS": 2.29, "r²SCAN": 1.17}, "direct_multiphonon_cross_section_at_300_K_cm²": {"HSE06": 2.2e-14, "DD-r²SCAN": 5.7e-15, "HISS": 2.9e-15, "r²SCAN": 8.7e-15}, "its_range_among_the_hybrids_in_decades": 0.9, "in_HSE06": {"coupling_eV_per_u½Å": 0.049, "coupling_taken_at": "B_Ga–B_Ga(+1)", "Sommerfeld_factor_at_300_K": 1.0, "coefficient_at_300_K_cm³_per_s": 2.2e-07, "cross_section_cm²": {"150 K": 3.2e-14, "450 K": 1.7e-14}, "its_activation_energy_near_300_K_eV": -0.02}}, "agreement_between_methods": {"the_level_lies": {"in the gap's lower half": "HSE06, DD-r²SCAN, HISS and r²SCAN"}, "the_lower_barrier_on_the_curves_is": {"the hole's": "HSE06, DD-r²SCAN, HISS and r²SCAN"}, "the_electron's_capture_is": {"inverted": "HSE06, DD-r²SCAN, HISS and r²SCAN"}, "the_hole's_capture_is": {"inverted": "HSE06, DD-r²SCAN and HISS", "not inverted": "r²SCAN"}, "range_of_λ_among_the_hybrids_as_percent_of_its_mean": 7}, "atoms_in_HSE06": {"orbital_that_takes_the_carrier": "By Löwdin's projections at x = 0.5 and one k-point, which can make like atoms differ, it has 67% on N4 (mostly p) and 7% on N6 (mostly p), and 2% on the half of the atoms that is furthest from the defect.", "bonds_and_near_distances_that_change_most_Å_from_+1_to_0": ["Ga1–N4 2.010 → 1.933", "N4–Ga2 2.003 → 1.932", "N6–B2 1.642 → 1.686", "N5–B2 1.639 → 1.681", "N7–B2 1.663 → 1.704", "Ga1–N8 1.946 → 1.985"], "columns": "atom | place at x = 0, in Å from the defect's middle | move to x = 1, in Å | moments at x = 0 and 1, in μB | Bader charges likewise", "nearest_atoms": ["B1 | -1.86 0.12 0.09 | 0.12 -0.05 -0.03 | 0.01 0.00 | 2.23 2.21", "B2 | 1.86 -0.12 -0.09 | -0.09 -0.05 -0.03 | 0.02 0.00 | 2.19 2.18", "N1 | -1.50 1.43 -0.59 | 0.00 0.01 0.00 | 0.01 0.00 | -1.88 -1.87", "N2 | -2.81 -0.85 -0.59 | 0.02 -0.01 -0.01 | 0.01 0.00 | -1.88 -1.87", "N3 | -1.51 -0.07 1.56 | 0.01 0.00 0.02 | 0.01 0.00 | -1.87 -1.86", "N4 | 0.70 -1.03 -0.71 | -0.19 0.09 0.07 | 0.73 0.00 | -1.36 -1.82", "N5 | 1.78 1.42 -0.64 | -0.01 0.01 -0.01 | 0.00 0.00 | -1.78 -1.76", "N6 | 3.18 -0.92 -0.64 | 0.00 0.00 0.00 | 0.07 0.00 | -1.75 -1.76", "N7 | 1.78 -0.12 1.57 | -0.01 -0.01 0.01 | 0.00 0.00 | -1.77 -1.75", "Ga1 | 0.26 -1.03 -2.67 | 0.00 0.01 0.12 | 0.02 0.00 | 1.69 1.68", "Ga2 | 0.26 -2.88 -0.08 | 0.00 0.10 -0.03 | 0.02 0.00 | 1.69 1.68", "N8 | 0.20 -2.87 -3.29 | 0.00 0.01 0.01 | 0.00 0.00 | -1.68 -1.69"]}, "curves_in_HSE06": {"columns": "x | Q in u½Å | the cell's energy in eV above its own minimum, of B_Ga–B_Ga(+1) | of B_Ga–B_Ga(0). Brackets mark a point that the curve leaves out, as one charge's electrons are changing their state there or before it, and a dash one that wasn't obtained.", "points": ["-1.91 | -3.50 | 2.588 | 5.191", "-1.39 | -2.55 | 1.394 | 3.596", "-0.91 | -1.66 | 0.599 | 2.336", "-0.44 | -0.81 | 0.142 | 1.354", "0.00 | 0.00 | 0.000 | 0.656", "0.25 | 0.46 | 0.045 | 0.370", "0.50 | 0.91 | 0.177 | 0.165", "0.75 | 1.37 | 0.391 | 0.041", "1.00 | 1.83 | 0.677 | 0.000", "1.46 | 2.67 | (1.244) | 0.139", "1.96 | 3.58 | – | 0.595", "2.48 | 4.53 | – | 1.393", "3.03 | 5.54 | – | 2.601"]}, "host_crystal": {"primitive_cell_Å": ["3.1839 0.0000 0.0000", "-1.5920 2.7574 0.0000", "0.0000 0.0000 5.1846"], "supercell_matrix": [[3, -1, 1], [-2, -3, 2], [1, -2, -2]], "nearest_image_Å": 12.6, "means_over_directions_in_r²SCAN": {"optical_permittivity": 5.43, "static_permittivity": 9.95, "mean_longitudinal_optical_phonon_meV": 91}, "masses_of_one_band_and_valley_in_HSE06": {"electron": {"density_of_states": 0.2, "harmonic_mean": 0.2}, "hole": {"density_of_states": 1.4, "harmonic_mean": 0.51}}}, "notes_on_the_results": {"notes_with_values_in_HSE06_unless_they_name_another_method": ["This B_Ga–B_Ga(0) lies 0.03 eV above the lowest that was found at that charge. The level between the two charges' lowest states is at 0.93 eV from the valence band's edge.", "In the search for starts this pair at 0 lay above its separated parts at every Fermi level, so there it isn't bound, and would last only while they can't move."]}, "run_times": ["HSE06 relaxation and search for lower electronic states in our DFT code, 3 runs (156 atoms): 21 to 25 s each on one H100.", "HSE06 in our DFT code: both charges' relaxations, the points of both curves, and the searches for lower electronic states (156 atoms): 146 s on one H100.", "HSE06 relaxation of the perfect supercell, and band edges in the primitive cell, in our DFT code (156 atoms): 19 s on one H200.", "HSE06 electron–phonon couplings with the band edges in our DFT code (156 atoms): 118 s on one H100.", "DD-r²SCAN in our DFT code: both charges' relaxations, the points of both curves, and the searches for lower electronic states (156 atoms): 178 s on one H100.", "DD-r²SCAN relaxation of the perfect supercell, and band edges in the primitive cell, in our DFT code (156 atoms): 17 s on one H200.", "HISS in our DFT code: both charges' relaxations, the points of both curves, and the searches for lower electronic states (156 atoms): 223 s on one H100.", "HISS relaxation of the perfect supercell, and band edges in the primitive cell, in our DFT code (156 atoms): 28 s on one H200.", "r²SCAN in our DFT code: both charges' relaxations, the points of both curves, and the searches for lower electronic states (156 atoms): 787 s on 32 vCPUs (AMD EPYC 9755).", "r²SCAN relaxation of the perfect supercell, and band edges in the primitive cell, in our DFT code (156 atoms): 12 s on one H200."]}